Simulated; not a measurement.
{"formula": "C14H11ClN2OS", "space_group": "P-1", "property": "refractive index and optical absorption", "method": {"name": "r²SCAN+rVV10 by independent particles, moved to HSE06's gap, without excitons, local fields, phonons or spin–orbit coupling", "program": "dft", "known_error": "In our tests on three crystals of molecules or rare-gas atoms the refractive index was 6 to 9% too high, partly because their relaxed cells are denser than the measured ones."}, "notes": ["Local fields, which are strong in a molecule or a molecular ion, would lower the index most along its bonds, and can halve the birefringence, though they hardly changed a carbonate's.", "The onsets rest on HSE06's gap, which is too narrow in such crystals, and leave out excitons, which lower a real edge and so take back much of that error, or reverse it. In our two tests, that gap lay 0.3 and 0.4 eV above the measured edge of absorption.", "Coordinates of k are in the reciprocal axes of the conventional cell.", "The remaining notes are on the crystal's structure and ground state.", "In a crystal of molecules, the gap in r²SCAN+rVV10 was typically 35 to 45% narrower than by G₀W₀ in our tests."], "values": {"refractive_index_at_long_wavelengths": 1.85, "electronic_permittivity": 3.42, "refractive_index_at_589_nm": 1.91, "refractive_index_at_589_nm_by_polarisation": {"at 38° from a": 1.72, "at 44° from b": 1.95, "at 32° from c": 2.05}, "birefringence_at_long_wavelengths": 0.29, "birefringence_at_589_nm": 0.332, "abbe_number": 18, "onset_of_direct_absorption_at_1_per_μm_eV": 3.61, "onset_above_band_gap_eV": 0.23, "onset_of_direct_absorption_at_10_per_μm_eV": 4.05, "direct_absorption_at_589_nm_per_μm": 0, "efficiency_of_an_ideal_solar_cell_0.5_μm_thick_by_direct_absorption_percent": 0.9}, "structure": {"cell": {"a": 7.467, "b": 8.708, "c": 10.911, "alpha": 82.42, "beta": 70.72, "gamma": 69.78}, "sites": [["C", "2i", 0.0309, 0.3099, 0.0605], ["C", "2i", 0.064, 0.3791, 0.1554], ["C", "2i", 0.0963, 0.5213, 0.7513], ["C", "2i", 0.1641, 0.6566, 0.9412], ["C", "2i", 0.2386, 0.8111, 0.2692], ["C", "2i", 0.2466, 0.0589, 0.3587], ["C", "2i", 0.252, 0.1353, 0.4603], ["C", "2i", 0.2501, 0.8964, 0.3739], ["C", "2i", 0.2589, 0.0536, 0.5777], ["C", "2i", 0.2536, 0.8138, 0.4923], ["C", "2i", 0.2585, 0.8925, 0.5931], ["C", "2i", 0.2914, 0.4903, 0.7531], ["C", "2i", 0.2868, 0.8278, 0.032], ["C", "2i", 0.3262, 0.5569, 0.8485], ["H", "2i", 0.0693, 0.4688, 0.6772], ["H", "2i", 0.1548, 0.2318, 0.9873], ["H", "2i", 0.1429, 0.6754, 0.1378], ["H", "2i", 0.2165, 0.3555, 0.1557], ["H", "2i", 0.2326, 0.1283, 0.2708], ["H", "2i", 0.2514, 0.6889, 0.5044], ["H", "2i", 0.2638, 0.1149, 0.6562], ["H", "2i", 0.264, 0.8289, 0.6848], ["H", "2i", 0.3797, 0.9532, 0.1283], ["H", "2i", 0.4166, 0.414, 0.6795], ["H", "2i", 0.4775, 0.5328, 0.8509], ["O", "2i", 0.1761, 0.6937, 0.2923], ["N", "2i", 0.1947, 0.7172, 0.0451], ["N", "2i", 0.3015, 0.8725, 0.1445], ["S", "2i", 0.3786, 0.9157, 0.8896], ["Cl", "2i", 0.2485, 0.3369, 0.4375]], "relaxed_in": "r²SCAN+rVV10", "starting_structure": "a measured one from the Crystallography Open Database"}, "ground_state": {"method": "r²SCAN+rVV10", "program": "dft", "energy_above_hull_meV_per_atom": 238, "magnetic_order": "none"}, "notes_on_the_results": {"notes": ["Every transition is moved up by 0.83 eV, which makes the least direct gap 3.41 eV, as in HSE06. The band gap in HSE06 is 3.38 eV, and without phonons nothing is absorbed between the two.", "The transition across r²SCAN+rVV10's least direct gap, at a point near k = (0.36, 0.19, −0.11), is forbidden or nearly so: its Kane energy 2|p|²/m is under 0.01 eV. The first transition at that point whose mean Kane energy is 1 eV or more lies 1.36 eV higher.", "Some polarisation reaches 1 per μm at 3.58 eV, and at 4.42 eV all of them do, a spread of 0.84 eV. The first polarisation lies at 30° from b and the last at 53° from a, 87° apart.", "Up to 10 eV, the mean ε₂, smoothed by 0.1 eV, has peaks of 3.3 at 5.2 eV, 4.9 at 6.3 eV and 1.3 at 7.4 eV.", "The remaining notes are on the crystal's structure and ground state.", "Its volume ends 6% smaller than in the measured structure from which it began. The calculation leaves out thermal and zero-point expansion."]}, "run_times": {"this_property": ["HSE06 single point with band energies (60 atoms, 18 k-points, bands at 8 k-points): 53 s on 32 vCPUs (Intel Xeon).", "r²SCAN+rVV10 single point with independent-particle optics (60 atoms, 36 k-points, 245 bands, k·p interpolation between the k-points): 48 s on 16 vCPUs (Intel Xeon).", "r²SCAN+rVV10 single point with independent-particle optics (60 atoms, 36 k-points, 1 k-point for the optics, 85 empty bands): 50 s on 16 vCPUs (Intel Xeon).", "Together these used 54 vCPU-minutes."]}}